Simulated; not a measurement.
{"formula": "Ru2MnGe", "space_group": "Fm-3m", "property": "relaxed structure and ground state", "method": {"name": "OFR2", "program": "VASP 6.6.1", "in_general": "The crystal is relaxed with density functional theory in VASP, a plane-wave PAW code, using OFR2, a meta-GGA functional that takes the density's Laplacian in place of the orbitals' kinetic energy, with spin. DFT starts from a learned potential's guess (PET-MAD or PET-OMat) where that lies near the starting structure, and from the starting structure too where the guess goes far. A few collinear magnetic orders are tried wherever a moment survives, and the relaxation keeps the starting symmetry unless such an order lowers it. All this is at 0 K, for perfectly ordered crystals, without zero-point energy, spin–orbit coupling, a Hubbard U or long-range dispersion forces. VASP gives the energies, forces and stresses, and our own optimiser moves the atoms and the cell, with the stress corrected for the finite cutoff. In our tests 14 of 17 magnets with up to four atoms gave a result, for 4 to 38 core-hours each, and most larger ones hadn't after three hours on 16 CPUs. Its stress missed its energy's slope by enough to move the volumes of elemental H, Mn and Fe by 4 to 5%, and its forces on Zr were noisy by up to 0.08 eV/Å. Two elements that it doesn't take here converged in it to energies that seem too low by over 0.1 eV per atom, and a compound could do the same.", "caveats": ["In our tests this functional took one or more elements, which it isn't run on, to energies that seem too low by over 0.1 eV per atom. A compound could do the same."]}, "structure": {"cell": {"a": 5.937}, "sites": [["Ru", "8c", 0.25, 0.25, 0.25], ["Mn", "4a", 0, 0, 0], ["Ge", "4b", 0.5, 0.5, 0.5]], "relaxed_in": "OFR2", "starting_structure": "a calculated one from the Materials Cloud three-dimensional crystals database, as copied in the data set Massive Atomic Diversity", "before_relaxation": {"space_group": "Fm-3m", "cell": {"a": 5.924}, "sites": [["Ru", "8c", 0.25, 0.25, 0.25], ["Mn", "4a", 0, 0, 0], ["Ge", "4b", 0.5, 0.5, 0.5]]}}, "values": {"volume_Å3_per_atom": 13.08, "density_g_per_cm3": 10.47, "formation_energy_eV_per_atom": -0.278, "band_gap_eV": 0.0, "magnetic_order": "antiferromagnetic", "net_spin_moment_μB_per_formula_unit": 0.0, "largest_atomic_spin_moment_μB": 3.03}, "notes_on_the_results": {"notes": ["Relaxed Ru₂MnGe: space group Fm-3m, 4 atoms in the primitive cell, 13.08 Å³ per atom, 10.47 g/cm³", "Neighbours: Ru has 4 Mn at 2.57 Å, 4 Ge at 2.57 Å and 6 Ru at 2.97 Å. Mn has 8 Ru at 2.57 Å and 6 Ge at 2.97 Å. Ge has 8 Ru at 2.57 Å and 6 Mn at 2.97 Å.", "Formation energy: −0.278 eV per atom, from hcp Ru (space group P6_3/mmc), antiferromagnetic γ-Mn (space group I4/mmm, not its usual form) and Ge (space group Fd-3m).", "Magnetism: antiferromagnetic, with no net moment. Spins are opposed in half of the Mn–Mn pairs at 4.20 Å and in all at 5.94 Å. The spins form alternating (111) layers, 3.4 Å apart. The moments within atomic spheres, whose radii are about 0.4 of each atom's shortest bond and so grow with it, are Ru ±0.09, Mn ±3.03 μB.", "This is the lowest state found from five collinear starts. On the structure relaxed from parallel spins, rougher runs with fewer k-points give the states these energies in meV per Mn, by the share of Mn–Mn pairs that are opposed: this order (half at 4.19 Å and all at 5.93 Å), −36; parallel, 0; 2/3 at 4.19 Å and none at 5.93 Å, +56; 2/3 at 4.19 Å and 1/3 at 5.93 Å, +78. With each relaxed and with the full k-points, this state lies 32 meV per Mn below parallel spins. The list leaves out the state without moments, which lies at +1303.", "Band gap (OFR2): none, so it is a metal. The density of states at the Fermi level, averaged over about 0.1 eV, is 0.61 per eV per atom."]}, "run_times": {"this_calculation": ["VASP, OFR2 single point, 7 runs (light settings): from 49 s (4 atoms, 432 k-points) to 6.5 min (8 atoms, 256 k-points, spin-polarised) on 4 vCPUs (AMD EPYC), summing to 21 min.", "VASP, OFR2 single point, 2 runs (spin-polarised): 5.3 min (16 atoms, 128 k-points, light settings) and 11 min (8 atoms, 500 k-points) on 16 vCPUs (AMD EPYC).", "The learned potential PET-OMat, finite-difference Hessian to precondition DFT's relaxation, 4 runs: from 8 s (8 atoms) to 15 s (4 atoms) on 4 vCPUs (Intel Xeon), summing to 41 s.", "VASP, OFR2 relaxation, 4 runs (spin-polarised): from 6.9 min (4 atoms, 7×7×7 k-mesh, 2 steps) to 25 min (8 atoms, 500 k-points, 3 steps) on 16 vCPUs (AMD EPYC), summing to 60 min.", "VASP, OFR2 single point with band energies (8 atoms, 500 k-points, bands at 150 k-points, spin-polarised): 8.8 min on 16 vCPUs (AMD EPYC).", "Together these used 24 vCPU-hours."]}}